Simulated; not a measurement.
{"formula": "Cs2Rb3F5", "space_group": "C2/m", "property": "band gap", "method": {"name": "HSE06, without phonons or spin–orbit coupling, but for the values that name the coupling", "program": "dft"}, "notes": ["Coordinates of k are in the reciprocal axes of the conventional cell."], "values": {"band_gap_eV": 7.18, "gap_type": "indirect", "valence_top_at": "zone-boundary point k = (1, 0, 0)", "conduction_bottom_at": "Γ", "least_direct_gap_eV": 7.24, "least_direct_gap_at": "Γ", "band_gap_with_spin_orbit_eV": 7.16}, "structure": {"cell": {"a": 14.486, "b": 4.036, "c": 10.413, "beta": 126.01}, "sites": [["Cs", "4i", 0.1748, 0, 0.7718], ["Rb", "2a", 0, 0, 0], ["Rb", "4i", 0.387, 0, 0.6249], ["F", "2d", 0, 0.5, 0.5], ["F", "4i", 0.2027, 0, 0.3071], ["F", "4i", 0.4056, 0, 0.0854]], "relaxed_in": "r²SCAN", "starting_structure": "a calculated one from the Alexandria database"}, "ground_state": {"method": "r²SCAN", "program": "dft", "energy_above_hull_meV_per_atom": 34, "band_gap_eV": 5.97, "magnetic_order": "none"}, "notes_on_the_results": {"notes": ["The gap with spin–orbit coupling is HSE06's, less the 0.02 eV that the coupling takes from the gap in r²SCAN on this structure."], "on_the_method": {"known_error": "In our tests on 19 halides to which it gave over 6 eV, HSE06 was 2 eV narrower than the measured gap on average."}}, "run_times": {"this_property": ["HSE06 single point with band energies (10 atoms, 24 k-points, bands at 1 k-point): 10 s on 16 vCPUs (Intel Xeon).", "r²SCAN+SOC single point with band energies (10 atoms, 40 k-points, with a search for the band edges over many further k-points): 11 s on 16 vCPUs (Intel Xeon).", "Together these used 5.6 vCPU-minutes.", "Of these, the runs added for a study of the band edges with spin–orbit coupling (methods run: r²SCAN+SOC) used 2.9 vCPU-minutes.", "A calculation may also rest on runs that weren't added for it."]}}